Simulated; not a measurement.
{"formula": "Eu2NiMnO6", "space_group": "P2_1/c", "property": "refractive index and optical absorption", "method": {"name": "r²SCAN+U by independent particles, moved to HSE06's gap, without excitons, local fields, phonons or spin–orbit coupling", "program": "dft", "known_error": "We have no test on magnets, and in our tests on 54 other crystals with direct gaps over 1.2 eV, it missed the refractive index measured below the gap by 3% on average."}, "notes": ["Spin–orbit coupling, which is left out, splits a partly filled f shell, and may change the gap and this spectrum markedly.", "HSE06 can hold up moments and open a false gap in a compound that is really a metal, as many with one d electron or a mixed valence are.", "The onsets share the error of HSE06's gap. In our tests on 44 magnetic insulators of 3d metals, HSE06 missed the measured gap, mostly an edge of absorption, by 0.7 eV on average, and was usually too wide.", "Coordinates of k are in the reciprocal axes of the conventional cell.", "The remaining notes are on the crystal's structure and ground state.", "r²SCAN puts Eu's filled 4f levels too high, which narrows the gap of a compound of divalent Eu or closes it, and its volume can be 5% too small. It also binds trivalent Eu too weakly, by about 0.6 eV for each Eu atom beyond its usual error, in our test against measurement.", "Beside the open 4f shell of trivalent Ce, Eu or Yb, the gap in r²SCAN+U usually opens at the 4f levels, and was 4 to 8 times too narrow in our tests on five oxides.", "r²SCAN+U can choose the wrong magnetic order, or give one to a crystal that really has none."], "caution": "Some of these results are doubtful; see the notes after them.", "values": {"refractive_index_at_long_wavelengths": 2.52, "electronic_permittivity": 6.33, "refractive_index_at_589_nm": 2.97, "refractive_index_at_589_nm_by_polarisation": {"at 23° from c": 2.9, "along b": 2.91, "at 58° from a": 3.1}, "birefringence_at_long_wavelengths": 0.084, "birefringence_at_589_nm": 0.193, "abbe_number": null, "onset_of_direct_absorption_at_1_per_μm_eV": 2.28, "onset_above_band_gap_eV": 0.08, "onset_of_direct_absorption_at_10_per_μm_eV": 2.37, "direct_absorption_at_589_nm_per_μm": 0, "efficiency_of_an_ideal_solar_cell_0.5_μm_thick_by_direct_absorption_percent": 16.2}, "structure": {"cell": {"a": 5.362, "b": 5.44, "c": 9.317, "beta": 125}, "sites": [["Eu", "4e", 0.2443, 0.0447, 0.7495], ["Ni", "2a", 0, 0, 0], ["Mn", "2d", 0.5, 0, 0.5], ["O", "4e", 0.1672, 0.1892, 0.4609], ["O", "4e", 0.273, 0.7064, 0.4606], ["O", "4e", 0.337, 0.0193, 0.2578]], "relaxed_in": "r²SCAN+U (U = 2.4 eV on Ni and 1.7 eV on Mn)", "starting_structure": "a guess, made by putting other elements into another crystal's structure, and relaxing or resizing it with learned potentials"}, "ground_state": {"method": "r²SCAN+U", "program": "dft", "energy_above_hull_meV_per_atom": 0, "magnetic_order": "ferromagnetic"}, "notes_on_the_results": {"notes": ["Every transition is moved up by 1.98 eV, which makes the least direct gap 2.27 eV, as in HSE06. The band gap in HSE06 is 2.20 eV, and without phonons nothing is absorbed between the two.", "The transition across r²SCAN+U's least direct gap, at the zone-boundary point k = (0.5, 0, 0), is weak: its Kane energy 2|p|²/m is 0.02 eV, as a mean over polarisations. That is summed over the 2 transitions within about 0.03 eV of the lowest. The first transition at that point whose mean Kane energy is 1 eV or more lies 2.16 eV higher. But absorption is strong just above that gap, so the transition across the least direct gap doesn't describe the edge.", "The polarisations' onsets lie close together: their spread, from where one reaches 1 per μm to where all do, is 0.02 eV.", "Up to 9 eV, the mean ε₂, smoothed by 0.1 eV, has peaks of 7.4 at 2.7 eV, 7.4 at 4.6 eV and 4.2 at 6.9 eV.", "The mean index rises by 0.4778 from 656 to 486 nm, for an Abbe number of 4.1, which doesn't count, since the crystal absorbs at or near those wavelengths.", "Sunlight (AM1.5G) offers 10.5 mA/cm² above the band gap of 2.20 eV, of which a film 500 nm thick on a mirror, with no reflection at its front, absorbs 9.2 by direct transitions. With only the radiative loss of a perfect absorber with that gap, a film's efficiency would be 16.2%. That is as uncertain as the absorption near the edge.", "The shift exceeds the gap that it corrects, so the strength of the absorption near the edge is uncertain. Where that absorption is strong, the index is uncertain too, even at long wavelengths. In a magnet one shift for all transitions is crude, and those within an ion's own shell, which colour many such crystals, are missing. r²SCAN+U misplaces the f levels of Eu, so the transitions from or to them are unreliable.", "The remaining notes are on the crystal's structure and ground state.", "Its Eu has a moment of about 6 μB, which marks it as trivalent, or nearly so. The real trivalent ion has no moment in its ground state, since its orbital moment, which is left out here, cancels its spin. r²SCAN+U also puts its one empty majority-spin 4f level at or just above the Fermi level, which closes any real gap or makes it far too narrow."]}, "run_times": {"this_property": ["HSE06 single point with band energies (20 atoms, 36 k-points, bands at 9 k-points, spin-polarised): 46 s on 16 vCPUs (AMD EPYC).", "r²SCAN+U single point with independent-particle optics (20 atoms, 200 k-points, 100-point k-mesh for the optics, 241 bands, k·p interpolation between the k-points, spin-polarised): 58 s on 16 vCPUs (AMD EPYC).", "r²SCAN+U single point with independent-particle optics (20 atoms, 200 k-points, 1 k-point for the optics, 91 empty bands, spin-polarised): 72 s on 16 vCPUs (AMD EPYC).", "Together these used 47 vCPU-minutes."]}}